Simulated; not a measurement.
{"material": "amorphous SiO₂/largely crystalline HfO₂ with an oxide layer of 75% Sn and 25% La", "family": "dipole layers between amorphous silica and largely crystalline hafnia", "design": {"dopant": "Sn", "codopant": "La", "share": 25}, "added_cations_1e14_per_cm2": {"La": 1.81, "Sn": 5.44}, "method": "Learned potentials made this structure. NEP89 quenched the two films, and PET-MAD relaxed them, and then, with every mass set to 25 u, melted the middle of the stack at 5000 K, held it at 3200 K for 4.5 ps, cooled it to 1400 K in 9 ps and then to 100 K, and relaxed it. r²SCAN at 500 eV (PAW, Γ point, dipole correction) then relaxed it for up to 12 steps, towards 0.12 eV/Å. Atoms tagged 0 stayed where the potentials put them, and those tagged 2 moved as one body. The undoped stacks' and crystalline oxides' values were calculated beforehand in the DFT code, with the same PAW files. A threshold shift is the vacuum step of a blank, which is the same stack with a layer of HfO₂, less this stack's.", "check_against_measurements": "This method missed its check: for six elements, differences between mean shifts were 0.32 V off, where 0.25 was allowed and predicting no change gives 0.44. That supports a large change's direction, and not its size. The other quantities are unchecked. No measured shift was compared for Sn.", "limits": "There is no silicon channel, gate metal or fixed charge, and the layer was put at the interface by hand. The potentials have no explicit long-range electrostatics. PET-MAD's energies favour large dipoles more than r²SCAN's do, so it probably exaggerates differences between layers. The slab's free faces can set its gap. The melt's height is fixed by an assumed volume for each oxide, which the added thickness mostly repeats.", "note": "This is one small glass. Its step scatters from glass to glass by 0.6 to 1.2 V, depending on the layer, so only the mean of many is a prediction. A state's shares are as the DFT code divides it among the atoms, and another division would give other shares.", "zero_of_the_shifts": "The blank only adds HfO₂ to HfO₂, which should shift nothing, yet its vacuum step lies 0.26 ± 0.05 V from that of the stack with no layer, for an unknown cause. So the zero of these shifts is unsure by about that much, and those from the blank were mostly more negative than the measured ones. This layer's mean shift is negative from the blank and positive from the stack with no layer, so the calculation doesn't show which way it moves a threshold.", "threshold_shift_of_all_cells_V": {"mean": -0.218, "standard_error": 0.074, "cells": 124, "mean_from_the_stack_with_no_layer": 0.048}, "r2SCAN": {"vacuum_step_hafnia_less_silica_eV": -1.214, "slab_gap_eV": 3.027, "highest_filled_state_shares": {"O": 0.95, "Si": 0.0, "Hf": 0.04, "Sn": 0.0, "La": 0.0}, "lowest_empty_state_shares": {"O": 0.59, "Si": 0.03, "Hf": 0.04, "Sn": 0.33, "La": 0.01}, "threshold_shift_V": -0.076, "largest_force_left_eV_per_angstrom": 0.338, "dopants": {"La": {"effective_coordination_number": 5.3, "oxygen_bond_angstrom": 2.414, "share_of_its_oxygens_on_Si": 0.6, "share_of_its_oxygens_on_Hf": 0.3}, "Sn": {"effective_coordination_number": 4.67, "oxygen_bond_angstrom": 2.019, "share_of_its_oxygens_on_Si": 0.35, "share_of_its_oxygens_on_Hf": 0.48}}, "Si_O_Si_bridges": 42, "oxygens_on_one_Si": 12, "O_O_bonds": 0}, "structure_from_the_learned_potentials": {"cell_angstrom": [10.5, 10.5, 29.0], "elements": "O O O Si O Si Si Si Si O O O Si O O Si O O Si O Si O O Si O Si O Si O Si O O O O O Si O O Si O Si O O O O O O Si O O O O O O O Si O Si Si Si Si O Si O O O O O Si O O O O Hf O Hf Hf O O O O O O O O O Hf Hf O O O Hf O Hf O O O O Hf O Hf O O O Hf O Hf Hf O O O O Hf Hf Hf O Hf Hf O Hf O O O Hf Hf Hf O O O Hf O Hf O O O O O O O O Hf O O O Sn Sn Sn O Sn O La O O O O Sn O O O Sn O O O O La O O", "tags": "10100111100101111100001100001000111111010101001000010001111010110101010022122122122221112121112222212211211121221221111211112212122111212111122211111111111111111111111", "positions_angstrom": [[2.763, 4.937, 10.051], [8.64, 5.703, 7.377], [2.407, 9.794, 9.013], [5.654, 4.928, 6.568], [6.681, 10.021, 8.677], [6.15, 1.057, 9.013], [8.811, 4.732, 14.819], [2.315, 7.409, 12.158], [1.505, 4.765, 9.075], [6.353, 4.644, 8.014], [8.553, 8.902, 7.259], [1.337, 2.798, 12.007], [1.719, 0.686, 8.358], [8.259, 0.692, 11.847], [9.125, 6.109, 11.461], [9.333, 10.168, 11.224], [4.986, 1.024, 10.179], [0.281, 0.274, 11.581], [2.967, 1.622, 5.789], [2.766, 3.223, 5.478], [8.082, 9.222, 8.756], [2.188, 3.916, 7.847], [8.033, 7.799, 9.563], [1.39, 1.398, 11.202], [8.873, 7.211, 5.23], [7.969, 4.474, 8.224], [9.904, 9.843, 5.218], [2.728, 4.519, 6.432], [9.04, 3.213, 11.529], [0.227, 0.651, 5.759], [0.451, 7.987, 6.6], [4.494, 1.259, 5.296], [6.622, 2.632, 12.257], [9.18, 10.075, 9.614], [8.122, 4.664, 9.765], [2.921, 8.234, 9.293], [1.346, 1.651, 9.595], [6.606, 7.379, 11.619], [8.563, 2.838, 5.836], [4.197, 2.918, 12.003], [8.208, 5.837, 5.807], [7.325, 1.947, 9.755], [2.876, 1.287, 7.383], [4.823, 0.468, 12.988], [8.455, 3.114, 7.45], [5.592, 3.574, 5.702], [2.019, 5.866, 12.639], [9.53, 8.482, 6.046], [0.432, 0.506, 7.375], [6.58, 5.996, 5.759], [1.726, 0.815, 5.097], [1.996, 7.711, 10.561], [4.114, 5.325, 6.693], [0.811, 6.047, 8.386], [7.326, 1.817, 5.421], [8.176, 7.424, 11.134], [2.801, 0.694, 11.604], [4.368, 1.282, 11.697], [5.014, 7.092, 11.334], [1.43, 6.865, 7.134], [7.813, 2.16, 11.318], [1.761, 5.754, 5.983], [9.36, 4.616, 10.783], [0.25, 4.326, 10.028], [8.563, 4.352, 5.151], [4.916, 5.462, 11.772], [5.712, 1.647, 7.535], [4.444, 7.718, 9.879], [5.797, 2.002, 5.964], [1.702, 9.924, 18.165], [2.737, 7.598, 7.764], [9.898, 2.016, 5.455], [8.237, 3.018, 22.09], [9.711, 10.017, 23.474], [1.458, 7.732, 16.161], [9.712, 3.017, 23.474], [1.873, 8.266, 22.371], [7.624, 5.066, 13.721], [0.507, 4.765, 23.842], [2.986, 6.516, 22.086], [10.478, 4.159, 17.72], [5.708, 6.518, 21.893], [8.566, 1.268, 23.903], [3.314, 4.767, 23.901], [8.235, 6.52, 22.09], [2.224, 2.473, 14.879], [5.819, 3.088, 19.635], [2.798, 8.24, 17.639], [0.506, 8.267, 23.845], [4.68, 3.666, 17.824], [5.706, 10.017, 21.893], [5.753, 10.149, 19.86], [7.485, 2.993, 18.401], [0.259, 6.628, 19.82], [0.46, 3.016, 21.886], [5.755, 1.266, 23.849], [2.989, 3.017, 22.086], [8.566, 8.269, 23.903], [4.46, 3.016, 23.476], [4.177, 6.84, 18.502], [7.124, 1.268, 22.378], [3.313, 1.268, 23.9], [2.569, 4.843, 16.565], [4.053, 8.989, 16.006], [7.125, 4.768, 22.376], [2.178, 2.92, 18.457], [5.747, 6.438, 19.76], [0.228, 9.985, 19.69], [0.457, 10.016, 21.887], [6.989, 4.789, 20.162], [0.458, 6.517, 21.888], [8.567, 4.77, 23.902], [0.722, 5.765, 16.615], [7.122, 8.268, 22.38], [1.876, 4.765, 22.371], [1.653, 1.113, 20.245], [3.111, 4.896, 18.684], [2.914, 1.049, 18.645], [9.655, 4.812, 19.956], [4.457, 10.016, 23.477], [1.524, 8.304, 20.243], [8.358, 8.387, 15.994], [1.723, 4.802, 20.24], [8.41, 4.829, 18.26], [1.874, 1.267, 22.37], [9.711, 6.517, 23.474], [9.454, 8.213, 19.852], [5.755, 4.766, 23.847], [4.521, 4.723, 20.082], [4.458, 6.516, 23.477], [5.71, 3.016, 21.892], [8.336, 1.151, 17.808], [1.723, 6.502, 18.343], [6.46, 8.279, 20.306], [3.313, 8.267, 23.899], [4.517, 1.438, 19.744], [0.506, 1.268, 23.842], [6.959, 1.216, 20.212], [4.249, 9.742, 18.487], [9.774, 1.5, 19.425], [0.406, 3.166, 19.606], [2.985, 10.017, 22.087], [8.235, 10.018, 22.09], [5.754, 8.267, 23.852], [5.385, 10.3, 16.708], [2.746, 4.23, 11.864], [0.299, 2.028, 15.061], [0.623, 0.166, 14.505], [3.709, 3.22, 16.05], [1.56, 8.411, 13.139], [2.931, 10.12, 14.068], [9.74, 6.598, 17.867], [9.998, 5.921, 14.949], [8.996, 8.677, 11.882], [4.712, 4.092, 14.593], [5.929, 4.238, 13.108], [6.875, 9.757, 18.158], [8.169, 4.629, 16.283], [7.198, 6.568, 18.327], [8.377, 8.211, 17.965], [9.665, 3.432, 14.302], [6.788, 1.07, 16.368], [3.94, 7.767, 12.38], [9.673, 1.713, 16.588], [10.06, 8.466, 14.664], [3.831, 1.228, 16.663], [9.471, 9.918, 18.057]]}, "structure_after_r2SCAN": {"cell_angstrom": [10.5, 10.5, 29.0], "elements": "O O O Si O Si Si Si Si O O O Si O O Si O O Si O Si O O Si O Si O Si O Si O O O O O Si O O Si O Si O O O O O O Si O O O O O O O Si O Si Si Si Si O Si O O O O O Si O O O O Hf O Hf Hf O O O O O O O O O Hf Hf O O O Hf O Hf O O O O Hf O Hf O O O Hf O Hf Hf O O O O Hf Hf Hf O Hf Hf O Hf O O O Hf Hf Hf O O O Hf O Hf O O O O O O O O Hf O O O Sn Sn Sn O Sn O La O O O O Sn O O O Sn O O O O La O O", "tags": "10100111100101111100001100001000111111010101001000010001111010110101010022122122122221112121112222212211211121221221111211112212122111212111122211111111111111111111111", "positions_angstrom": [[2.547, 4.764, 10.286], [8.64, 5.703, 7.377], [2.379, 9.82, 9.008], [5.654, 4.928, 6.568], [6.681, 10.021, 8.677], [6.147, 1.05, 8.993], [8.928, 5.422, 14.291], [2.309, 7.429, 12.028], [1.473, 4.728, 9.11], [6.353, 4.644, 8.014], [8.553, 8.902, 7.259], [1.15, 2.738, 12.049], [1.719, 0.686, 8.358], [8.258, 0.736, 11.841], [9.193, 6.172, 11.315], [9.302, 10.22, 11.141], [4.978, 1.001, 10.129], [0.261, 0.242, 11.531], [2.967, 1.622, 5.789], [2.766, 3.223, 5.478], [8.082, 9.222, 8.756], [2.188, 3.916, 7.847], [8.082, 7.804, 9.529], [1.355, 1.383, 11.174], [8.873, 7.211, 5.23], [7.969, 4.474, 8.224], [9.904, 9.843, 5.218], [2.728, 4.519, 6.432], [9.017, 3.224, 11.496], [0.227, 0.651, 5.759], [0.451, 7.987, 6.6], [4.494, 1.259, 5.296], [6.619, 2.744, 12.245], [9.16, 10.144, 9.55], [8.02, 4.66, 9.783], [2.944, 8.289, 9.228], [1.311, 1.66, 9.582], [6.634, 7.681, 11.57], [8.563, 2.838, 5.836], [4.158, 2.993, 11.74], [8.208, 5.837, 5.807], [7.304, 1.946, 9.746], [2.876, 1.287, 7.383], [4.864, 0.613, 12.921], [8.455, 3.114, 7.45], [5.592, 3.574, 5.702], [2.03, 5.982, 12.684], [9.53, 8.482, 6.046], [0.432, 0.506, 7.375], [6.58, 5.996, 5.759], [1.726, 0.815, 5.097], [2.046, 7.638, 10.429], [4.114, 5.325, 6.693], [0.811, 6.047, 8.386], [7.326, 1.817, 5.421], [8.201, 7.478, 11.109], [2.799, 0.754, 11.544], [4.362, 1.378, 11.61], [5.08, 7.304, 11.165], [1.43, 6.865, 7.134], [7.777, 2.199, 11.292], [1.761, 5.754, 5.983], [9.325, 4.63, 10.725], [0.094, 4.239, 9.845], [8.563, 4.352, 5.151], [5.119, 5.672, 11.271], [5.712, 1.647, 7.535], [4.502, 7.982, 9.761], [5.797, 2.002, 5.964], [1.71, 10.815, 17.543], [2.737, 7.598, 7.764], [9.898, 2.016, 5.455], [8.392, 3.817, 21.459], [9.866, 10.816, 22.843], [1.61, 8.551, 15.692], [9.868, 3.816, 22.843], [2.029, 9.066, 21.74], [7.653, 5.546, 13.251], [0.662, 5.564, 23.211], [3.142, 7.316, 21.456], [10.594, 4.948, 17.088], [5.863, 7.318, 21.262], [8.721, 2.067, 23.272], [3.469, 5.566, 23.27], [8.39, 7.319, 21.46], [2.238, 3.52, 14.217], [5.976, 3.863, 19.031], [2.813, 9.029, 17.368], [0.661, 9.067, 23.214], [4.838, 4.46, 17.218], [5.862, 10.816, 21.262], [5.845, 10.969, 19.247], [7.631, 3.75, 17.8], [0.343, 7.405, 19.203], [0.615, 3.815, 21.255], [5.91, 2.066, 23.219], [3.144, 3.816, 21.455], [8.721, 9.068, 23.272], [4.616, 3.815, 22.846], [4.25, 7.624, 18.048], [7.279, 2.068, 21.747], [3.468, 2.067, 23.269], [2.747, 5.681, 15.993], [4.243, 9.589, 15.729], [7.28, 5.567, 21.746], [2.321, 3.704, 17.754], [5.887, 7.222, 19.171], [0.298, 10.855, 19.044], [0.612, 10.815, 21.256], [7.152, 5.584, 19.541], [0.613, 7.317, 21.257], [8.722, 5.569, 23.271], [0.864, 6.535, 15.999], [7.277, 9.068, 21.749], [2.031, 5.565, 21.74], [1.755, 1.968, 19.627], [3.274, 5.693, 18.109], [3.03, 1.821, 18.049], [9.803, 5.602, 19.334], [4.612, 10.816, 22.846], [1.744, 9.098, 19.479], [8.228, 9.213, 15.486], [1.883, 5.541, 19.629], [8.526, 5.606, 17.65], [2.03, 2.067, 21.739], [9.866, 7.317, 22.843], [9.604, 9.028, 19.263], [5.91, 5.566, 23.216], [4.688, 5.493, 19.49], [4.613, 7.315, 22.846], [5.865, 3.816, 21.261], [8.418, 1.958, 17.061], [1.797, 7.201, 17.772], [6.66, 9.086, 19.644], [3.468, 9.066, 23.268], [4.653, 2.272, 19.115], [0.661, 2.067, 23.211], [7.084, 2.014, 19.612], [4.228, 10.521, 18.085], [9.92, 2.309, 18.685], [0.57, 3.958, 18.951], [3.14, 10.817, 21.456], [8.39, 10.817, 21.459], [5.909, 9.066, 23.221], [5.487, 11.083, 16.01], [2.664, 4.194, 12.224], [0.419, 2.63, 14.22], [0.943, 0.733, 14.156], [3.753, 3.979, 15.557], [1.495, 8.514, 12.861], [2.99, 10.008, 13.82], [9.824, 7.41, 17.251], [9.965, 6.735, 14.461], [9.029, 8.744, 11.822], [4.567, 4.626, 13.871], [6.059, 4.582, 12.639], [6.894, 10.631, 17.509], [8.235, 5.267, 15.722], [7.277, 7.325, 17.69], [8.394, 9.004, 17.441], [9.972, 4.297, 13.732], [6.828, 1.914, 15.67], [3.942, 7.831, 12.255], [9.692, 2.4, 15.728], [10.015, 9.247, 14.279], [3.891, 1.981, 16.069], [9.479, 10.707, 17.457]]}, "run_times": ["melt and quench of 2 cells with the learned potential PET-MAD, 64 runs (167 atoms): 2,199 to 6,487 s each on 4 vCPUs (AMD EPYC, Intel Xeon).", "r²SCAN relaxation, 127 runs (167 atoms): 126 to 1,233 s each on 16 vCPUs (AMD EPYC, Intel Xeon).", "HSE06 single point, 4 runs (167 atoms): 661 to 1,401 s each on 16 vCPUs (AMD EPYC, Intel Xeon)."]}